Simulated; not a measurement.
{"formula": "SrN2", "space_group": "I4/mmm", "property": "phonon-limited electrical resistivity", "method": {"name": "An attempt at harmonic phonons and their coupling to each spin's electrons by linear response in PBEsol, without spin–orbit coupling", "program": "dft", "known_error": "It leaves out magnons and disorder of the spins, and in our tests it gave 0.24 to 0.79 times the measured resistivities of seven magnets that are ordered at 300 K, and Fe's current a polarisation of 21%, against 77% measured in a film (arXiv:2412.20531)."}, "notes": ["It's in PBEsol since we don't run r²SCAN's linear response on magnets.", "The remaining notes are on the crystal's structure and ground state.", "The measured crystal that matches it was made under high pressure, and may be only metastable at normal pressure.", "r²SCAN makes azides too stable beside N₂. So an azide can seem stable though the real one would release energy by giving off N₂."], "caution": "The crystal's structure or ground state is in some doubt; see the notes after the results.", "structure": {"cell": {"a": 3.832, "c": 6.302}, "sites": [["Sr", "2a", 0, 0, 0], ["N", "4e", 0, 0, 0.4001]], "relaxed_in": "r²SCAN", "starting_structure": "a measured one from the Crystallography Open Database"}, "values": {"resistivity_300K_microohm_cm": null}, "ground_state": {"method": "r²SCAN", "program": "dft", "energy_above_hull_meV_per_atom": 0, "magnetic_order": "antiferromagnetic"}, "notes_on_the_results": {"notes": ["No value is given. PBEsol loses its moments, so the response would be of another state than the ground state's. Either state may be the real one.", "The remaining notes are on the crystal's structure and ground state.", "Only some starts reach its moments, and DFT often gives such a metal moments that the real one lacks, so this one's may not be real.", "The ground state's bands, in r²SCAN, touch or overlap only slightly, and that functional can close a real gap."]}, "run_times": {"this_property": ["PBEsol single point, 3 runs (6 atoms): from 6 s (100 k-points, spin-polarised) to 8 s (968 k-points, spin-polarised) on 4 vCPUs (AMD EPYC), summing to 22 s.", "PBEsol relaxation, 2 runs (6 atoms): 13 s (384 k-points, spin-polarised, 6 steps) and 13 s (968 k-points, 5 steps) on 4 vCPUs (AMD EPYC).", "Together these used 3.2 vCPU-minutes."]}}